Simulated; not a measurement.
{"formula": "Ba3CaMo2O9", "space_group": "C2", "property": "lattice thermal conductivity", "of": {"temperature_K": 300}, "method": {"name": "the phonons' Boltzmann equation with three-phonon, four-phonon and isotope scattering but none by spins, and wave-like tunnelling between branches, on forces from r²SCAN+U", "program": "The DFT code, phono3py 4.13 and FourPhonon 1.3, with our own scripts for the force constants", "known_error": "In our test of r²SCAN near 300 K on 44 crystals that are bonded in three dimensions, it lay typically 13% above single crystals' measured values and 50% above polycrystals', and one in ten was off by a factor of 2. None of those was a metal or a magnet, or held hydrogen."}, "notes": ["The crystal is taken as perfectly ordered, and any mixing of its elements on one kind of site, as in a solid solution, would usually lower the conductivity, and greatly if their masses differ widely.", "The conductivity is a mean over directions, for the perfect lattice as it is at 0 K, whether or not that survives to this temperature.", "The force constants were fitted to the forces in 70 randomly displaced supercells, with Born charges found by perturbation theory with PBEsol+U, on the crystal as relaxed in that, with a U of 4.38 eV on Mo.", "The forces are those of the antiferromagnetic state that was calculated, at 0 K. Heat that the spins carry is left out, and so is their scattering of phonons. That scattering would lower the lattice's part, above all where the spins are disordered. In our test at 300 K, MnF₂, MnO and MnTe, and NiO and Fe₂O₃ with a U, came out at 0.7 to 1.4 times their measured conductivities, but Cr₂O₃ at 3.4 times.", "The strongest bonds set the cubic forces' share, which says little of a loosely held atom.", "The carriers' medians are weighted by the heat that each mode carries, and that of the free path needn't be the product of the other two. These medians follow whichever modes still carry the heat, so more scattering can raise them.", "Branches are counted from the lowest at each wavevector.", "The phonons' mesh has 490 wavevectors, and a listed mode's share of the heat is that of all its equivalent wavevectors together. The modes nearest Γ also stand for the longer waves that the mesh misses, so their shares, and those of the lowest frequencies, depend on the mesh.", "Tunnelling between branches is in the conductivity, and is left out of the shares of the heat and of the medians.", "An element's sites are numbered in the order in which the structure lists them.", "The heat capacity and the diffusivity too are the vibrations' alone.", "Wavevectors q are in the reciprocal axes of the conventional cell.", "The remaining notes are on the crystal's structure and ground state.", "The gap in r²SCAN+U may be too narrow, but a U on Mo or W can also open a gap in a crystal that is really a metal.", "r²SCAN+U can choose the wrong magnetic order, or give one to a crystal that really has none.", "A U can give moments to a compound with one d electron that really has none, as it does the metal SrVO₃, and VO₂, whose ions really pair.", "With a U, an order of the d orbitals can distort a crystal far more than it really does."], "caution": "Some of these results are doubtful; see the notes after them.", "structure": {"cell": {"a": 10.27, "b": 5.846, "c": 7.241, "beta": 90.74}, "sites": [["Ba", "2a", 0, 0, 0], ["Ba", "4c", 0.1671, 0.4936, 0.3319], ["Ca", "2b", 0, 0.996, 0.5], ["Mo", "4c", 0.1653, 0.4944, 0.8327], ["O", "2a", 0, 0.5008, 0], ["O", "4c", 0.0874, 0.263, 0.6848], ["O", "4c", 0.0919, 0.7333, 0.6954], ["O", "4c", 0.1796, 0.9895, 0.3193], ["O", "4c", 0.2452, 0.2808, 0.0043]], "relaxed_in": "r²SCAN+U (U = 2.7 eV on Mo)", "starting_structure": "a calculated one from the Alexandria database"}, "values": {"conductivity_W_per_m_K": 2.4, "conductivity_by_axis_W_per_m_K": {"a": 2.4, "b": 2.7, "c": 2.2}, "isotopically_pure_conductivity_W_per_m_K": 2.4, "conductivity_in_100_nm_grains_W_per_m_K": 2.0, "conductivity_by_axis_within_one_100_nm_grain_W_per_m_K": {"a": 1.9, "b": 2.2, "c": 1.8}, "frequency_below_which_heat_is_carried_in_100_nm_grains_cm-1": {"50%": 68, "90%": 288}, "percent_of_heat_by_the_lowest_three_branches_in_100_nm_grains": 54, "lattice_thermal_diffusivity_mm2_per_s": 1.0, "isochoric_heat_capacity_MJ_per_m3_K": 2.35, "heat_carriers": {"median_free_path_nm": 16, "median_speed_km_per_s": 2.6, "median_lifetime_ps": 6.0, "percent_of_heat_capacity_that_carries_half_the_heat": 0.61}, "frequency_below_which_heat_is_carried_cm-1": {"50%": 58, "90%": 254}, "percent_of_heat_by_frequency_cm-1": {"0 to 50": 42, "50 to 100": 26, "100 to 150": 13, "150 to 200": 6, "200 to 250": 3, "250 to 300": 3, "300 to 350": 3, "over 350": 4}, "percent_of_heat_by_branch": {"1": 20, "2": 21, "3": 22, "4": 1, "5": 1, "6": 1, "7 to 45": 34}, "modes_that_carry_the_most_heat": [{"branch": 3, "at": "q = (1/5, 0, 0)", "equivalent_wavevectors": 2, "frequency_cm-1": 38, "speed_km_per_s": 5.5, "lifetime_ps": 23, "percent_of_heat": 4.6}, {"branch": 3, "at": "q = (0, 1/7, 0)", "equivalent_wavevectors": 2, "frequency_cm-1": 47, "speed_km_per_s": 5.4, "lifetime_ps": 14, "percent_of_heat": 3.5}, {"branch": 3, "at": "q = (0, 0, 1/7)", "equivalent_wavevectors": 2, "frequency_cm-1": 37, "speed_km_per_s": 5.3, "lifetime_ps": 17, "percent_of_heat": 3.2}, {"branch": 3, "at": "q = (1/5, 1/7, 0)", "equivalent_wavevectors": 4, "frequency_cm-1": 59, "speed_km_per_s": 4.8, "lifetime_ps": 9.0, "percent_of_heat": 2.8}, {"branch": 1, "at": "q = (0, 1/7, 0)", "equivalent_wavevectors": 2, "frequency_cm-1": 26, "speed_km_per_s": 3.1, "lifetime_ps": 24, "percent_of_heat": 2.1}, {"branch": 3, "at": "q = (0, 1/7, 1/7)", "equivalent_wavevectors": 4, "frequency_cm-1": 59, "speed_km_per_s": 4.6, "lifetime_ps": 7.1, "percent_of_heat": 2.0}, {"branch": 2, "at": "q = (0, 1/7, 0)", "equivalent_wavevectors": 2, "frequency_cm-1": 29, "speed_km_per_s": 3.2, "lifetime_ps": 21, "percent_of_heat": 2.0}, {"branch": 1, "at": "q = (1/5, 0, 0)", "equivalent_wavevectors": 2, "frequency_cm-1": 21, "speed_km_per_s": 3.6, "lifetime_ps": 22, "percent_of_heat": 1.8}], "heat_capacity_weighted_anharmonic_linewidth_percent_of_frequency": 3.1, "cubic_forces_at_classical_thermal_displacements_percent_of_harmonic": 17, "four_phonon_percent_of_heat_carrying_phonons_scattering": 10, "tunnelling_percent_of_conductivity": 20}, "ground_state": {"method": "r²SCAN+U", "program": "dft", "energy_above_hull_meV_per_atom": 10, "magnetic_order": "antiferromagnetic"}, "notes_on_the_results": {"notes": ["Those differ slightly, which adds to the error of any difference between the runs, and can by itself fail a check.", "The conductivity would be 10% higher without four-phonon scattering, and 1% lower in the relaxation-time approximation.", "Our own correction for the longest sound waves, which phono3py's mesh samples poorly, gives 13% of the conductivity.", "The grains' walls are taken to scatter every phonon. The conductivity in grains includes 0.48 W/(m K) of tunnelling, which was calculated again with the walls' scattering added to the modes' widths. The values by axis within one grain include tunnelling.", "Tunnelling isn't calculated again for the mean values without four-phonon scattering and with one isotope of each element, but is held at 0.47 W/(m K).", "By the fitted force constants, the lowest optical mode at Γ is 82 cm⁻¹, moving the atoms mostly along c, with 92% of its kinetic energy on Ba (92% on Ba2); and the lowest mode of the waves that double the cell, at q = (0, 0, 1/2), is 52 cm⁻¹, with 73% of its kinetic energy on O (27% on O4 and 19% on O2) and 18% on Ba. A mode can be low because its atoms are heavy, so these shares needn't show which atom is held most loosely. But a separate calculation by frozen waves gave 31 cm⁻¹ for the lowest mode of the waves that double the cell. So at least one of the two calculations is off there, and the conductivity may be too.", "A separate calculation of its harmonic spectrum, by frozen waves, found no imaginary mode at its own wavevectors.", "The remaining notes are on the crystal's structure and ground state.", "The crystal's relaxation began in space group P-3m1 with 15 atoms in the primitive cell, and didn't keep that symmetry."]}, "run_times": {"this_property": ["Drawing of randomly displaced supercells: 4 s on 4 vCPUs (AMD EPYC).", "r²SCAN+U single point, 71 runs (spin-polarised): from 48 s (90 atoms, 6 k-points) to 10 min (150 atoms, 12 k-points) on 16 vCPUs (AMD EPYC), summing to 2.9 h.", "r²SCAN+U single point, 3 runs (150 atoms, spin-polarised): from 13 min (4 k-points) to 22 min (6 k-points) on 16 vCPUs (AMD EPYC), summing to 50 min.", "PBEsol+U single point, 2 runs (30 atoms, 24 k-points, spin-polarised): 32 to 37 s each on 4 vCPUs (AMD EPYC).", "PBEsol+U single point, 2 runs (30 atoms, spin-polarised): 25 s (90 k-points) and 32 s (128 k-points) on 16 vCPUs (AMD EPYC).", "PBEsol+U search for the lowest filling of the orbitals (30 atoms, 8 k-points, spin-polarised, light settings): 2.1 min on 4 vCPUs (AMD EPYC).", "PBEsol+U relaxation (30 atoms, 48 k-points, spin-polarised, 9 steps): 47 s on 16 vCPUs (AMD EPYC).", "PBEsol+U single point with band energies, 3 runs (30 atoms, 90 k-points, spin-polarised): from 42 s (bands at 20 k-points) to 91 s (bands at 119 k-points) on 16 vCPUs (AMD EPYC), summing to 3.0 min.", "PBEsol+U DFPT permittivity and Born charges with their ground state (30 atoms, 60 k-points, further k-points of its own for the field's response, spin-polarised): 3.4 min on 16 vCPUs (AMD EPYC).", "phono3py and FourPhonon, phonon Boltzmann transport with three-phonon scattering and randomly sampled four-phonon processes, after a fit of force constants to given forces (15 atoms, 490 three-phonon q-points): 15 min on 16 vCPUs (AMD EPYC).", "Together these used 66 vCPU-hours."]}}